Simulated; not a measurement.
{"formula": "Cs3(B12H12)Cl", "space_group": "R-3m", "property": "orbital make-up of the electronic states", "method": {"name": "r²SCAN, with Löwdin's projections of the states", "program": "our DFT code", "known_error": "In our tests on 61 crystals, our DFT code and VASP agreed within 0.05 eV on a centre and 1 point on a share nine times in ten, but another choice of orbitals often changes a share by 10 to 60% of itself, and typically moves a centre by 0.1 eV, or by 0.3 for an early metal's d and 0.7 for a metal's p."}, "notes": ["Our DFT code projects the states on free atoms' orbitals, made orthogonal by Löwdin's method, and our own script averages over energy, so counts and shares are approximate.", "A shell's centre is the mean energy of the middle 80% of its filled states, over all its element's atoms, and its marks are the means around their 10% and 90% points. Its count includes its share of the bonds, so a formally empty shell has one too.", "Energies are from the valence-band top, and states are counted down to −12 eV, or −17 for Cs 5p, B 2p and Cl 3p. A shell may have gaps between its marks, so its centre is a mean and needn't be a level. Weight in a distant band can pull a mark far out, and the centre too.", "The shares of the highest filled and the lowest empty state are means over any states that are degenerate with them. Those within 0.3 eV can differ, since a flatter band nearby can outweigh that state.", "The empty d shell of Cs isn't projected on, so the other atoms' shares take in part of that weight.", "These states are calculated without spin–orbit coupling, which would split Cs 5p.", "The remaining notes are on the crystal's structure and ground state.", "The gap in r²SCAN is typically 20 to 30% too narrow, by our tests."], "caution": "Some of these results are doubtful; see the notes after them.", "structure": {"cell": {"a": 10.387, "c": 11.784}, "sites": [["Cs", "9d", 0.5, 0, 0.5], ["B", "18h", 0.0569, 0.9431, 0.3862], ["B", "18h", 0.0922, 0.9078, 0.5271], ["H", "18h", 0.0976, 0.9024, 0.306], ["H", "18h", 0.1575, 0.8425, 0.5473], ["Cl", "3a", 0, 0, 0]], "relaxed_in": "r²SCAN", "starting_structure": "a calculated one from the Materials Project"}, "values": {"filled_shells": {"Cs 5p": {"electrons_per_atom": 6.0, "centre_eV": -6.34, "lower_mark_eV": -6.6, "upper_mark_eV": -5.4}, "B 2p": {"electrons_per_atom": 2.4, "centre_eV": null, "lower_mark_eV": null, "upper_mark_eV": -0.5}, "H 1s": {"electrons_per_atom": 1.0, "centre_eV": -2.82, "lower_mark_eV": -6.2, "upper_mark_eV": -0.7}, "Cl 3p": {"electrons_per_atom": 5.8, "centre_eV": -0.17, "lower_mark_eV": -0.4, "upper_mark_eV": 0.0}}, "shares_within_0.3_eV_of_the_valence_band_top_percent": {"Cl 3p": 90, "B 2p": 5, "H 1s": 2, "the rest": 3}, "shares_within_0.3_eV_of_the_conduction_band_bottom_percent": {"B 2p": 26, "H 1s": 7, "the rest": 66}, "shares_of_the_highest_filled_state_percent": {"Cl 3p": 91, "B 2p": 5, "H 1s": 2, "the rest": 3}, "shares_of_the_lowest_empty_state_percent": {"H 1s": 11, "B 2p": 10, "the rest": 80}}, "ground_state": {"method": "r²SCAN", "program": "our DFT code", "energy_above_hull_meV_per_atom": 0, "magnetic_order": "none"}, "notes_on_the_results": {"notes": ["Part of B 2p lies far down, among the s bands, which pull its lower mark down to −8.3 eV, and can pull its centre too, which comes out at −2.63 eV, so neither is given as a value.", "The highest energy at which Cs 5p holds most of the states is −6.11 eV, and the next band begins 0.50 eV above that.", "The rest of the states lies in shells that aren't named, such as most elements' outer s, or in no orbital, as between the atoms. At the conduction-band bottom it is so large that the named shells are a poor description. Most metals' empty p shells aren't projected on, so their neighbours' counts and shares take in part of that weight."]}, "run_times": {"this_property": ["Our DFT code, r²SCAN single point with density of states (28 atoms, 4×4×4 k-mesh, 8×8×8 k-mesh for the density of states): 19 s on 16 vCPUs (AMD EPYC)."]}}